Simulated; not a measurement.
{"formula": "TiCr2Ni9", "space_group": "P4/mmm", "property": "magnetic moments under pressure", "method": {"name": "r²SCAN, from cells of slightly less and more volume with the shape and atoms relaxed, at 0 K", "program": "dft", "known_error": "In our tests of r²SCAN on three strongly magnetic metals, the net moment's fall with pressure was within 12% of the measured one in two of them, but three times too small in YFe₂, and in 29 crystals whose d ln m/d ln V was 1 or more, another meta-GGA found no magnetic order in half, and typically differed by a factor of two in the rest."}, "notes": ["The remaining notes are on the crystal's structure and ground state.", "r²SCAN puts the magnetic metals Cr, Fe and Co too low in energy beside many of their compounds, so one that has been made can seem unstable, most of all where that element is among its competing phases.", "r²SCAN can give a metal moments that are too large, or that the real one lacks, and can choose the wrong order."], "values": {"log_moment_slope_with_log_volume": 1.91, "hydrostatic_bulk_modulus_GPa": 199}, "structure": {"cell": {"a": 3.543, "c": 10.643}, "sites": [["Ti", "1a", 0, 0, 0], ["Cr", "2g", 0, 0, 0.3364], ["Ni", "1c", 0.5, 0.5, 0], ["Ni", "2e", 0, 0.5, 0.5], ["Ni", "2h", 0.5, 0.5, 0.3336], ["Ni", "4i", 0, 0.5, 0.1684]], "relaxed_in": "r²SCAN", "starting_structure": "a calculated one from the Alexandria database"}, "ground_state": {"method": "r²SCAN", "program": "dft", "energy_above_hull_meV_per_atom": 25, "magnetic_order": "ferromagnetic"}, "notes_on_the_results": {"notes": ["With 2% less and more volume (steps of 0.02 in ln V), and the shape and atoms relaxed, in the same magnetic order, the pressure changes by +4.19 and −3.78 GPa, which is a bulk modulus of 199 GPa. Each 1% of volume changes a by 0.34% and c by 0.32%.", "The integral of the spin density's size, which is 0.61 μB per atom, changes by −3.71% when squeezed and by +3.95% when stretched, so d ln m/d ln V is 1.91. The net moment changes by −0.001 and +0.004 μB per formula unit."]}, "run_times": {"this_property": ["r²SCAN relaxation in a fixed cell, 5 runs (12 atoms, 726 k-points, spin-polarised, 3 steps): 37 to 54 s each on 16 vCPUs (Intel Xeon), summing to 3.7 min."]}}